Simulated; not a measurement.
{"formula": "Li6Zr6HCl18", "space_group": "P1", "property": "orbital make-up of the electronic states", "method": {"name": "r²SCAN, with Löwdin's projections of the states", "program": "our DFT code", "known_error": "In our tests on 61 crystals, our DFT code and VASP agreed within 0.05 eV on a centre and 1 point on a share nine times in ten, but another choice of orbitals often changes a share by 10 to 60% of itself, and typically moves a centre by 0.1 eV, or by 0.3 for an early metal's d and 0.7 for a metal's p."}, "notes": ["Our DFT code projects the states on free atoms' orbitals, made orthogonal by Löwdin's method, and our own script averages over energy, so counts and shares are approximate.", "A shell's centre is the mean energy of the middle 80% of its filled states, over all its element's atoms, and its marks are the means around their 10% and 90% points. Its count includes its share of the bonds, so a formally empty shell has one too.", "Energies are from the valence-band top, and states are counted down to −12 eV, or −17 for Zr 4d and Cl 3p. A shell may have gaps between its marks, so its centre is a mean and needn't be a level. Weight in a distant band can pull a mark far out, and the centre too.", "The shares of the highest filled and the lowest empty state are means over any states that are degenerate with them. Those within 0.3 eV can differ, since a flatter band nearby can outweigh that state.", "The rest of the states lies in shells that aren't named, such as most elements' outer s, or in no orbital, as between the atoms. Most metals' empty p shells aren't projected on, so their neighbours' counts and shares take in part of that weight.", "The remaining notes are on the crystal's structure and ground state.", "r²SCAN can choose the wrong magnetic order, or give one to a crystal that really has none."], "caution": "The crystal's structure or ground state is in some doubt; see the notes after the results.", "values": {"filled_shells": {"Zr 4d": {"electrons_per_atom": 2.8, "centre_eV": -2.35, "lower_mark_eV": null, "upper_mark_eV": -0.1}, "H 1s": {"electrons_per_atom": 1.0, "centre_eV": -5.52, "lower_mark_eV": -6.4, "upper_mark_eV": -3.9}, "Cl 3p": {"electrons_per_atom": 5.5, "centre_eV": -4.57, "lower_mark_eV": -5.9, "upper_mark_eV": -3.5}}, "shares_within_0.3_eV_of_the_valence_band_top_percent": {"Zr 4d": 85, "Cl 3p": 8, "the rest": 7}, "shares_within_0.3_eV_of_the_conduction_band_bottom_percent": {"Zr 4d": 84, "Cl 3p": 8, "the rest": 8}, "shares_of_the_highest_filled_state_percent": {"Zr 4d": 80, "Cl 3p": 10, "the rest": 10}, "shares_of_the_lowest_empty_state_percent": {"Zr 4d": 84, "Cl 3p": 8, "the rest": 8}, "other_spins_edge_below_the_valence_band_top_eV": 0.05, "other_spins_edge_above_the_conduction_band_bottom_eV": 0.62, "top_and_bottom_have_opposite_spins": false}, "structure": {"cell": {"a": 8.899, "b": 9.686, "c": 9.702, "alpha": 110.86, "beta": 107.85, "gamma": 107.77}, "sites": [["Li", "1a", 0, 0, 0], ["Li", "1a", 0.0671, 0.5179, 0.693], ["Li", "1a", 0.2531, 0.372, 0.4439], ["Li", "1a", 0.3321, 0.8987, 0.1466], ["Li", "1a", 0.4472, 0.822, 0.5247], ["Li", "1a", 0.8816, 0.0698, 0.626], ["Zr", "1a", 0.4097, 0.3533, 0.8415], ["Zr", "1a", 0.504, 0.3111, 0.1606], ["Zr", "1a", 0.641, 0.6765, 0.2137], ["Zr", "1a", 0.688, 0.2208, 0.9347], ["Zr", "1a", 0.8284, 0.5843, 0.9829], ["Zr", "1a", 0.9142, 0.5366, 0.2982], ["H", "1a", 0.6702, 0.4378, 0.0778], ["Cl", "1a", 0.0349, 0.7494, 0.8838], ["Cl", "1a", 0.1045, 0.2546, 0.5785], ["Cl", "1a", 0.136, 0.7068, 0.2302], ["Cl", "1a", 0.1928, 0.1841, 0.9122], ["Cl", "1a", 0.2226, 0.635, 0.5644], ["Cl", "1a", 0.2945, 0.1443, 0.2615], ["Cl", "1a", 0.3541, 0.6056, 0.9695], ["Cl", "1a", 0.4063, 0.0852, 0.6575], ["Cl", "1a", 0.4552, 0.5494, 0.3347], ["Cl", "1a", 0.5064, 0.0332, 0.0178], ["Cl", "1a", 0.5617, 0.5028, 0.7143], ["Cl", "1a", 0.5986, 0.9395, 0.3773], ["Cl", "1a", 0.7314, 0.9541, 0.7703], ["Cl", "1a", 0.7666, 0.3929, 0.4319], ["Cl", "1a", 0.8192, 0.8592, 0.1245], ["Cl", "1a", 0.8765, 0.3454, 0.8122], ["Cl", "1a", 0.9206, 0.8065, 0.4879], ["Cl", "1a", 0.9765, 0.2883, 0.1739]], "relaxed_in": "r²SCAN", "starting_structure": "a calculated one from the Materials Project"}, "ground_state": {"method": "r²SCAN", "program": "our DFT code", "energy_above_hull_meV_per_atom": 8, "magnetic_order": "ferromagnetic", "kind_of_order_is_decided_in_this_method": false}, "notes_on_the_results": {"notes": ["Part of Zr 4d lies far down, among the s bands, which pull its lower mark down to −7.5 eV, so that isn't given as a value.", "The remaining notes are on the crystal's structure and ground state.", "The crystal's relaxation began in space group R-3 with 31 atoms in the primitive cell, and didn't keep that symmetry.", "In r²SCAN, a gap as narrow as this crystal's is often half the real one, or less."]}, "run_times": {"this_property": ["Our DFT code, r²SCAN single point with density of states (31 atoms, 4×4×4 k-mesh, 392-point k-mesh for the density of states, spin-polarised): 12 min on 16 vCPUs (AMD EPYC)."]}}